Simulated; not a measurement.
{"formula": "Re", "space_group": "P6_3/mmc", "property": "sound speeds, the Debye temperature, and rough estimates of the thermal conductivity", "method": {"name": "Christoffel's equation for sound, starting from the crystal as relaxed in revPBE", "program": "dft", "run_in": "revPBE", "by_quantity": ["Debye temperature, longitudinal speed of sound, transverse speed of sound: revPBE, from the elastic constants"], "in_general": "The elastic constants, from strained cells in the ground state's own method, give the speeds and the Debye temperature. Cahill's model gives the conductivity of a glass, and Slack's formula a rough one for the crystal, with no scattering calculated and the anharmonicity guessed from Poisson's ratio. In our test on 51 measured crystals, with r²SCAN's elastic constants, Slack's was typically off by a factor of 2.6, either way. The ground state's own program gives the stresses. Our own scripts fit the elastic constants to them, and apply the published formulas."}, "values": {"longitudinal_sound_speed_of_a_polycrystal_in_km/s": 5.35, "shear_sound_speed_of_a_polycrystal_in_km/s": 2.88, "Debye_mean_of_the_sound_speeds_in_km/s": 3.21, "highest_sound_speed_in_any_direction_in_km/s": 5.65, "lowest_sound_speed_in_any_direction_in_km/s": 2.72, "acoustic_impedance_of_a_polycrystal_in_MRayl": 109.8, "Debye_temperature_from_the_elastic_constants_in_K": 387, "least_lattice_thermal_conductivity_at_300_K_by_Cahill's_model_in_W/(m_K)": 0.9, "lattice_thermal_conductivity_at_300_K_by_Slack's_formula_in_W/(m_K)": null}, "structure": {"cell": {"a": 2.782, "c": 4.496}, "sites": [["Re", "2c", "1/3", "2/3", 0.25]], "relaxed_in": "revPBE", "starting_structure": "a measured one from the Crystallography Open Database"}, "notes_on_the_results": {"notes": ["Sound, from the elastic constants by the DFT code's revPBE: in a polycrystal 5.35 km/s lengthwise and 2.88 in shear, from a bulk modulus of 359 GPa, a shear modulus of 171 GPa and a density of 20.53 g/cm³. Its acoustic impedance is 109.8 MRayl.", "The three waves' speeds in km/s are 5.42, 2.87 and 2.72 along a; 5.65, 2.72 and 2.72 along c. Over all directions they range from 2.72 to 5.65.", "Debye temperature: 387 K, from a mean speed of 3.21 km/s, which is over the single crystal's directions and weights the slowest waves most.", "Cahill's model gives 0.90 W/(m K) at 300 K for the conductivity that its lattice would have as a glass, which is roughly the least that it could have.", "In revPBE it is a metal, whose electrons carry and scatter heat, so Slack's estimate is left out."]}, "run_times": {"this_calculation": ["revPBE relaxation in a fixed cell for the elastic constants, 2 runs (2 atoms, 15,138 k-points, 1 step): 5 s each on 4 vCPUs (AMD EPYC).", "revPBE relaxation in a fixed cell for the elastic constants, 2 runs (2 atoms, 15,138 k-points): 15 s (3 steps) and 60 s (7 steps) on 16 vCPUs (AMD EPYC).", "Together these used 21 vCPU-minutes."]}}